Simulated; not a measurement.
{"material": "amorphous Ge₁₈Sb₁₁Si₁₀Te₆₁", "family": "selector and phase-change alloys", "design": {"base": "Te", "second": "Ge", "second_percent": 18, "third": "Sb", "third_percent": 11, "fourth": "Si", "fourth_percent": 10}, "nominal_atomic_percent": {"Ge": 18.0, "Sb": 11.0, "Si": 10.0, "Te": 61.0}, "method": "One cell of this glass, which learned potentials quenched from the melt and DFT then relaxed. One cell's values scatter about the glass's. The melts were cooled under a load, which was chosen to bring six trial glasses near their measured densities. So fast a quench leaves more disorder than a real glass has, and the composition may really crystallise or unmix. VASP then calculated the cells in r²SCAN+rVV10 at one k-point, without spin. A cell counts as relaxed if no force is over 0.15 eV/Å. A learned potential proposes how the ions follow a strain or a field, and directions in which it slides are pinned. That can leave one cell's modulus a fifth too high. The moduli are Voigt's averages, an upper bound. Neighbours are counted within 0.4 Å of the sum of their covalent radii but not across four-membered rings, and their means are over the atoms. The mean bond length averages each kind of bond's median. The formation energy is from the elements' crystals and molecules, whose runs had their own cutoff and k-meshes, with no correction. The electrons' responses are plain r²SCAN's. The spectrum is of independent electrons on a finer mesh, with the empty bands raised by HSE06's shift. Tauc's line is fitted where α is 100,000 to 400,000 per cm. The index is at 1550 nm, from that spectrum alone. The index leaves out the defects' absorption, below the Tauc gap or under 0.25 eV in r²SCAN. A nearly gapless cell's index can be a fifth from the others'.", "check_against_measurements": {"summary": "Against measurements on chalcogenide films and glasses, this method's mean error, and its root-mean-square error in a change, were: density 3% low and 4% (32 cases, and 1 with no value); Young's modulus 14% low and 20% (32 cases); index 7% high and 11% (18 cases); dielectric constant κ 4% high and 24% (8 cases, and 2 with no value); Tauc gap 22% low and 29% (27 cases). Over amorphous materials of all sorts, they were 1% high and 2% for 50 bond lengths, and 1% high and 13% for 53 coordination numbers. Between like materials the Tauc gap did no better than predicting no change. There were too few cases to judge dielectric constant κ. No formation energy or thermal conductivity was compared.", "properties": {"density": {"bar": "met", "least_change_taken_as_resolved": "10%"}, "Young's modulus": {"bar": "missed, with an error in a change of 20%, against a bar of 13% and 44% for predicting no change", "least_change_taken_as_resolved": "22%"}, "refractive index": {"bar": "missed, with an error in a change of 11%, against a bar of 3.5% and 22% for predicting no change", "least_change_taken_as_resolved": "13%"}, "mean bond length": {"bar": "missed, with an error in a change of 2.7% among films, against a bar of 2% and 22% for predicting no change", "least_change_taken_as_resolved": "4%"}, "mean coordination number": {"bar": "missed, with an error in a change of 13% (15% among films), against a bar of 10% and 69% for predicting no change", "least_change_taken_as_resolved": "17%"}}, "failed": {"Tauc gap, between like materials": "an error in a change of 29%, against a bar of 9% and 24% for predicting no change"}}, "atoms_in_the_cell": {"Ge": 18, "Sb": 10, "Si": 10, "Te": 60}, "density_g_per_cm3": 5.26, "youngs_modulus_gpa": 21.79, "mean_coordination": 2.673, "mean_bond_length_angstrom": 2.677, "formation_energy_ev_per_atom": 0.016, "bulk_modulus_gpa": 17.699, "shear_modulus_gpa": 8.414, "failures": [], "structure_from_the_learned_potential": {"cubic_cell_side_angstrom": 14.843, "positions_angstrom": {"Ge": [[9.262, 11.851, 2.688], [10.279, 7.06, 7.627], [12.761, 11.038, 2.486], [10.729, 13.389, 5.963], [1.692, 2.72, 8.648], [7.814, 5.146, 5.298], [5.607, 11.001, 4.233], [3.492, 4.953, 1.084], [6.682, 8.815, 6.815], [9.896, 8.585, 0.803], [9.025, 3.82, 3.476], [1.759, 9.482, 2.493], [5.277, 7.929, 14.822], [14.552, 2.695, 1.17], [5.881, 1.768, 4.642], [8.993, 2.554, 13.426], [9.199, 14.409, 12.018], [14.594, 10.172, 8.177]], "Sb": [[2.2, 9.864, 6.484], [7.654, 4.583, 0.065], [2.311, 13.765, 4.896], [4.119, 5.124, 10.735], [13.824, 7.681, 5.49], [6.536, 11.337, 14.508], [4.132, 0.786, 10.656], [10.552, 3.854, 10.334], [14.489, 13.862, 13.674], [3.038, 10.144, 12.084]], "Si": [[13.269, 7.836, 0.862], [7.051, 6.528, 9.189], [14.593, 5.99, 1.475], [11.79, 12.546, 9.83], [14.025, 5.466, 8.909], [14.41, 10.07, 10.595], [5.862, 12.331, 10.663], [2.484, 0.523, 0.431], [9.367, 0.263, 4.869], [13.269, 3.94, 7.346]], "Te": [[4.58, 3.298, 13.896], [8.301, 11.967, 11.478], [4.661, 6.814, 8.443], [13.008, 14.011, 2.847], [7.247, 8.855, 13.324], [4.389, 3.025, 8.751], [4.479, 12.871, 12.665], [0.776, 8.145, 11.589], [1.618, 0.263, 9.419], [7.341, 10.1, 2.379], [5.844, 14.166, 8.961], [4.309, 12.942, 3.072], [11.911, 5.404, 5.82], [11.526, 3.224, 12.889], [11.749, 14.547, 11.37], [12.231, 9.344, 7.196], [10.693, 11.088, 4.7], [9.041, 0.13, 14.527], [1.091, 12.032, 11.221], [6.888, 5.367, 11.409], [9.749, 12.712, 8.314], [9.985, 5.279, 1.537], [11.99, 6.395, 10.051], [8.004, 14.081, 3.011], [11.98, 10.433, 11.261], [0.265, 10.559, 4.529], [1.414, 1.148, 13.067], [8.364, 8.658, 9.182], [0.439, 4.569, 14.33], [7.071, 11.458, 6.292], [10.696, 11.378, 0.54], [1.817, 1.879, 2.439], [4.311, 8.81, 4.588], [5.818, 6.361, 1.964], [4.98, 0.767, 0.193], [11.837, 8.258, 2.902], [7.806, 1.249, 6.529], [3.398, 6.553, 13.691], [8.02, 1.685, 11.046], [8.546, 7.654, 5.081], [0.658, 4.228, 10.537], [7.167, 2.637, 2.062], [4.866, 10.2, 9.783], [12.772, 0.87, 0.438], [1.569, 6.801, 2.996], [10.912, 2.07, 4.009], [11.951, 2.156, 8.512], [3.118, 12.371, 7.175], [13.396, 4.252, 2.885], [14.683, 9.879, 0.462], [11.657, 7.542, 13.837], [8.399, 4.735, 7.878], [0.562, 3.05, 6.302], [5.341, 4.409, 5.155], [1.634, 13.014, 0.725], [13.876, 12.87, 8.46], [13.214, 14.107, 5.763], [3.594, 1.171, 5.987], [4.098, 10.168, 0.637], [0.701, 7.104, 7.781]]}}, "structure_relaxed_by_dft": {"cubic_cell_side_angstrom": 14.892, "positions_angstrom": {"Ge": [[9.407, 12.116, 2.693], [10.323, 7.071, 7.605], [12.775, 11.142, 2.452], [10.763, 13.507, 6.014], [1.58, 2.679, 8.742], [7.86, 5.157, 5.222], [5.653, 11.074, 4.148], [3.571, 4.94, 1.036], [6.791, 8.846, 6.682], [9.815, 7.995, 1.079], [9.235, 3.895, 3.467], [1.936, 9.585, 2.335], [5.424, 7.87, 14.856], [14.615, 2.737, 1.28], [5.924, 1.679, 4.576], [8.99, 2.551, 13.399], [9.109, 14.413, 12.092], [14.658, 10.093, 8.176]], "Sb": [[2.268, 9.8, 6.463], [7.636, 4.542, 14.864], [2.336, 13.745, 4.969], [3.904, 5.492, 10.358], [13.898, 7.606, 5.508], [7.207, 11.078, 14.611], [4.066, 0.741, 10.835], [10.502, 3.817, 10.369], [14.508, 13.959, 13.723], [2.753, 10.386, 12.317]], "Si": [[13.34, 7.886, 0.86], [7.064, 6.657, 9.041], [14.716, 6.074, 1.458], [11.75, 12.54, 9.828], [13.986, 5.444, 9.033], [14.331, 10.03, 10.606], [5.719, 12.372, 10.818], [2.472, 0.483, 0.595], [9.388, 0.343, 4.932], [13.252, 3.946, 7.435]], "Te": [[4.772, 3.123, 14.07], [8.185, 11.98, 11.489], [4.785, 7.013, 8.015], [13.34, 14.176, 3.007], [7.642, 8.513, 13.491], [4.199, 3.155, 8.719], [4.255, 13.207, 12.661], [0.737, 8.201, 11.704], [1.589, 0.218, 9.508], [7.593, 10.189, 2.475], [5.802, 14.193, 9.082], [4.208, 12.907, 2.96], [11.912, 5.41, 5.872], [11.557, 3.125, 12.884], [11.683, 14.514, 11.406], [12.302, 9.319, 7.141], [10.765, 11.228, 4.711], [8.953, 0.192, 14.6], [0.783, 12.141, 11.236], [6.594, 5.552, 11.264], [9.712, 12.819, 8.328], [10.211, 5.231, 1.356], [11.876, 6.386, 10.053], [7.843, 14.143, 3.243], [11.863, 10.372, 11.188], [0.423, 10.548, 4.44], [1.46, 1.21, 13.274], [8.357, 8.824, 9.045], [0.497, 4.536, 14.416], [7.119, 11.487, 6.24], [10.81, 11.712, 0.546], [1.789, 1.875, 2.584], [4.345, 8.886, 4.49], [5.843, 6.369, 2.035], [4.973, 0.696, 0.603], [11.979, 8.383, 2.953], [7.849, 1.419, 6.546], [3.495, 6.575, 13.709], [7.946, 1.651, 11.08], [8.624, 7.643, 4.94], [0.435, 4.077, 10.668], [7.529, 2.592, 1.988], [4.738, 10.118, 10.216], [12.834, 0.839, 0.658], [1.711, 6.907, 2.875], [11.036, 2.061, 4.044], [11.937, 2.139, 8.563], [3.175, 12.311, 7.217], [13.543, 4.4, 2.971], [14.729, 9.913, 0.422], [11.605, 7.623, 13.956], [8.43, 4.799, 7.815], [0.484, 3.044, 6.378], [5.393, 4.374, 4.951], [1.543, 13.013, 0.749], [13.88, 12.848, 8.452], [13.244, 14.31, 5.917], [3.627, 1.172, 5.957], [4.497, 10.283, 0.388], [0.641, 7.074, 7.923]]}}, "run_times": ["melt and quench on a learned NEP in LAMMPS, and an anneal on PET-MAD-S 1.6, 6 runs (98 to 102 atoms): 966 to 1,153 s each on 4 vCPUs (AMD EPYC).", "r²SCAN+rVV10 relaxation in VASP, 6 runs (98 to 102 atoms): 380 to 1,911 s each on 16 vCPUs (AMD EPYC, Intel Xeon).", "r²SCAN response to a field in VASP, 3 runs (98 to 102 atoms): 2,349 to 3,300 s each on 16 vCPUs (AMD EPYC, Intel Xeon).", "r²SCAN+rVV10 force constants in VASP, 3 runs (98 to 102 atoms): 583 to 773 s each on 16 vCPUs (AMD EPYC).", "r²SCAN+rVV10 elastic constants in VASP, 6 runs (98 to 102 atoms): 1,069 to 1,705 s each on 16 vCPUs (AMD EPYC).", "HSE06 levels in VASP, 4 runs (98 to 102 atoms): 217 to 265 s each on 16 vCPUs (AMD EPYC, Intel Xeon).", "r²SCAN optical spectrum in VASP, 4 runs (98 to 102 atoms): 446 to 981 s each on 16 vCPUs (AMD EPYC, Intel Xeon).", "r²SCAN response to a field in VASP, with no result: 127 s on 16 vCPUs (AMD EPYC)."]}